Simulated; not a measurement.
{"property": "adsorption energy", "adsorbate": "O3", "adsorbate_name": "ozone", "adsorbate_formula": "O3", "surface": "TiN(111), with a full layer of O in the places of the next N", "series": ["Adsorption of oxidants on TiN(111), with a full layer of O in the places of the next N, changing the oxidant", "Adsorption of O3 on TiN(111), changing how the surface is ended"], "definition": "The energy of the slab with one adsorbate, less those of the relaxed clean slab and the free adsorbate, so that a negative one means binding. It has no zero-point, thermal or spin–orbit term.", "method": "Plane-wave PAW DFT, with a dipole correction and Gaussian smearing of 0.2 eV, extrapolated to none. r²SCAN+rVV10 relaxed the slabs at a cutoff of 570 eV with a shifted 2×2 mesh, and their energies are single points with a shifted 3×3 mesh. rev-vdW-DF2 and vdW-DF2 each relaxed the lowest structure and its references again, with no search of its own (so a looser form may be lower in it) and with the slab scaled to its own lattice, at 510 eV (570 for vdW-DF2). The free adsorbate is in a box, at Γ with 0.01 eV of smearing. The DFT code's cutoffs are the middle of a smooth edge, and its single points have its search for lower electronic states. The slab's runs have no spin.", "slab": "The slab was cut from the bulk crystal, with 7 atomic layers, of which 4 are Ti. The lowest 3 are held at the bulk's places. A held layer of O covers its back. Its cell has 48 Ti, 36 N and 24 O, and one adsorbate on one side, which is 1.08 per nm².", "search": "The learned potential PET-MAD with D3 and another learned potential proposed poses from 208 starts and 24 further moves. DFT took a few steps in 11 trials, and went on to relax 4. The search was for the whole molecule, and didn't look for its reactions, whose products may lie much lower. Starts were put in contact, so a barrier may lie between the gas and a structure here.", "known_errors": "This sort of face wasn't checked against measurements. On others r²SCAN+rVV10 mostly bound small adsorbates too strongly, with mean errors of 23% for atoms, radicals and CO on bare metals, 31% for other molecules there and 41% on bare conducting compounds. Against the RPA on its own structures, on Cu, Ru, Mo and TiN, r²SCAN+rVV10 bound molecules more strongly by 0.42 eV on average (44%, in 38 cases), and atoms and radicals by 0.45 eV (12%, in 17). rev-vdW-DF2 did so by 21% and 13%. In 70 random cases, two searches that were at least as thorough as this one differed by over 0.05 eV in five (by up to 1.2 eV, or about 50%), and in a sixth only one of them found a minimum with the molecule whole. So a lower structure is missed in a few per cent or more. In 25 cases, 1.3 to 2 times the area moved the energy by 0.02 eV on average (1%), and 0.19 at most. On ten metallic faces two more held layers moved CO's and O's energies by 0.06 eV on average (2%), and by 0.13 at most.", "notes": ["The full, ordered layer is an idealised ending."], "adsorption_energy_eV": {"r²SCAN+rVV10": -3.59, "rev-vdW-DF2": -3.05, "vdW-DF2": -4.04}, "agreement": "The 3 functionals agree on the sign. They span 0.99 eV, or 28% of r²SCAN+rVV10's value.", "lower_product_from_another_start": {"about": "So in r²SCAN+rVV10 the whole adsorbate is at best metastable. The barrier to this wasn't calculated and may be high, and other products may lie lower.", "binding": "It is split into O (bonded to the surface's Ti) and O2 (bonded to the surface's Ti). Within the adsorbate 1 O–O bond opened. Within the slab 6 Ti–N bonds opened.", "energy_from_the_same_zero_eV": {"r²SCAN+rVV10": -6.03, "rev-vdW-DF2": -5.18, "vdW-DF2": -7.26}}, "in_r²SCAN+rVV10": {"geometry": {"about": "A bond here is a distance within 0.4 Å of the sum of two covalent radii, or 0.3 Å with H.", "binding": "3 of its O are each bonded to 1 Ti of the surface. Within the slab 3 Ti–N bonds opened.", "bonds_to_the_surface": {"adsorbate O (which had bonds to 1 O) to surface Ti (which had 3 N and 3 O among its neighbours)": {"ang": [1.88, 1.88], "bond_index_ICOBI": [0.82, 0.82]}, "adsorbate O (which had bonds to 2 O) to surface Ti (which had 3 N and 3 O among its neighbours)": {"ang": [1.95], "bond_index_ICOBI": [0.5]}}, "height_of_its_lowest_O_over_the_outermost_O_ang": 2.52, "its_most_changed_bonds_free_and_adsorbed_ang": {"O–O": [[1.257, 1.45], [1.257, 1.45]]}, "angles_free_and_adsorbed_deg": {"at its bonded O": [[118.2], [104.1]]}, "largest_move_in_the_slab_but_for_H_ang": {"Ti": 1.96}, "shortest_distance_to_its_periodic_images_ang": 8.44}, "parts_of_the_energy_eV": {"straining_the_slab": 2.88, "straining_the_adsorbate": 1.56, "joining_the_two_in_those_shapes": -8.03}, "rVV10's_term_within_the_whole_eV": -0.05, "bader_charges_e": {"net_on_the_adsorbate's_atoms": -0.99, "at_its_closest_bonds_before_and_after": {"adsorbate O (which had bonds to 1 O)": [-0.12, -0.45], "adsorbate O (which had bonds to 2 O)": [0.23, -0.1], "surface Ti (which had 3 N and 3 O among its neighbours)": [2.09, 2.24]}}, "dipole_of_the_free_adsorbate_debye": 0.65, "work_function_clean_and_covered_eV": [5.64, 5.96], "d_band_centre_of_the_clean_site_from_the_fermi_level_eV": {"Ti": 0.69}, "vibrations": {"about": "Harmonic and unscaled. The slab is fixed but for atoms bonded to the adsorbate (unless 6.5 or more times as heavy as their partner), so some modes are partly the slab's. The zero-point change is with all of it fixed. The adsorbed list has only modes with over 12% of their kinetic energy on the adsorbate. Modes against the surface are rough, and those under 100 cm⁻¹ aren't listed.", "free_per_cm": [1244, 1152, 749], "adsorbed_per_cm": [934, 756, 685, 558, 481, 433, 300, 222, 203, 124], "change_of_zero_point_energy_on_adsorption_eV": 0.04}, "other_relaxed_structures": [{"binding": "2 of its O are each bonded to 1 Ti of the surface. Within the slab 6 Ti–N bonds opened.", "closest_bonds": ["adsorbate O (which had bonds to 1 O) to surface Ti (which had 3 N and 3 O among its neighbours), 1.87 Å", "adsorbate O (which had bonds to 1 O) to surface Ti (which had 3 N and 3 O among its neighbours), 1.87 Å"], "energy_from_the_same_zero_eV": -3.52}], "structure": {"about": "In Å, from the slab's nearest atom, with z along the outward normal.", "cell_ang": [[10.347, 0.0, 0.0], [-5.174, 8.961, 0.0], [0.0, 0.0, 26.0]], "adsorbate": ["O 1.05 0.46 1.49", "O -0.35 0.60 1.82", "O -0.92 -0.69 1.49"], "nearest_atoms_of_the_slab": ["Ti 0.00 0.00 0.00", "O -0.77 -1.59 -0.98", "O 1.76 -0.13 -0.98", "O -0.82 1.42 -0.93", "O 1.78 2.88 -1.03", "O -3.39 -0.11 -1.03", "Ti -2.44 -1.54 -1.99", "Ti 2.55 1.34 -1.99", "O 4.37 1.40 -1.05", "O -3.40 -3.09 -1.05", "N 0.95 1.45 -3.25", "N -1.74 -0.10 -3.25", "N 0.96 -1.67 -3.27"]}}, "as_the_other_functionals_relaxed_it": {"rev-vdW-DF2": {"lattice_longer_by_percent": 0.1, "bond_from_its_O_to_Ti_ang": 1.9}, "vdW-DF2": {"lattice_longer_by_percent": 2.5, "bond_from_its_O_to_Ti_ang": 1.92}}, "orbital_levels_from_the_vacuum_eV": {"about": "An empty level within 1.2 eV of the vacuum is left out.", "r²SCAN+rVV10": {"free_adsorbate": {"highest_filled": -8.2, "lowest_empty": -6.0}}}, "runs_below": "They are those on the slab with its adsorbate, and any that ran out of memory. The references' had like inputs, and are left out with their warnings. The first steps were stopped after six on purpose, which the DFT code can call a failure.", "run_times": ["relaxations with a learned potential, and not DFT (111 atoms): 44 s on one shared H100.", "search for poses with the learned potential PET-MAD-S 1.6.0 and D3 (111 atoms): 977 s on 16 vCPUs (AMD EPYC).", "r²SCAN+rVV10 first steps from several poses in the DFT code, 3 runs (111 atoms): 539 to 601 s each on 8 vCPUs (AMD EPYC).", "r²SCAN+rVV10 relaxation, 2 runs (111 atoms): 83 to 180 s each on 8 vCPUs (AMD EPYC).", "r²SCAN+rVV10 forces at displaced structures, for vibrations, in the DFT code (111 atoms): 1,491 s on 8 vCPUs (AMD EPYC).", "r²SCAN+rVV10 single point, 3 runs (111 atoms): 494 to 827 s each on 8 vCPUs (AMD EPYC).", "rev-vdW-DF2 relaxation, 2 runs (111 atoms): 152 to 185 s each on 8 vCPUs (AMD EPYC).", "rev-vdW-DF2 single point, 2 runs (111 atoms): 80 to 125 s each on 8 vCPUs (AMD EPYC).", "vdW-DF2 relaxation, 2 runs (111 atoms): 235 to 239 s each on 8 vCPUs (AMD EPYC).", "vdW-DF2 single point, 2 runs (111 atoms): 116 to 152 s each on 8 vCPUs (AMD EPYC)."]}